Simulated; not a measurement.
{"formula": "LuNbO4", "space_group": "C2/c", "property": "point defect", "of": {"defect": "interstitial H"}, "method": {"name": "r²SCAN supercell at one k-point, searched from several starting structures in PBEsol, corrected for its size, and set against HSE06's band edges", "program": "VASP 6.6.1, with our DFT code for the band edges and the permittivity, and pydefect 0.10.1 for the correction", "known_error": "Hydrogen's levels were 0.07 eV from measured ones on average in eight semiconductors, though in wide gaps it came out deep where a shallow state is also seen; formation energies were 0.5 eV off for Schottky and Frenkel pairs, nearly all in halides, and a like calculation of neutral oxygen vacancies was 0.8 eV off."}, "notes": ["Charges from +1 to −1 were calculated, in a supercell of 60 atoms whose images lie 9.7 Å apart. There, at one mean-value k-point, away from Γ, VASP relaxed twelve defect structures with PBEsol, and then, with r²SCAN, the best at each charge that the defect held. A relaxation stops, often at its first step in the second functional, once it is predicted to gain under 4 meV more in the first or 8 meV in the second, and that gain is counted. One that runs out of steps may have up to 50 meV left. The size correction (after Kumagai and Oba) uses a static permittivity of 14 to 30 by axis.", "Only its likeliest places were calculated, so a lower one may have been missed. Only the nearest neighbours are listed, so longer bonds may be left out. In such a compound of Nb, HSE06's gap may be too wide as well as too narrow, and the levels' depths err with it. The edges' error also passes into the formation energies of charged states, and of those with a shallow or localised carrier.", "The remaining notes are on the crystal's structure and ground state.", "In a wide-gap oxide of Ti, V, Nb, Ta, Mo or W, the gap in r²SCAN is typically 0 to 15% below the measured edge of absorption, by our tests."], "caution": "Some of these results are doubtful; see the notes after them.", "values": {"host_band_gap_eV": 5.23, "stable_charges": [1, -1], "transition_levels": [{"charges": "+1/-1", "above_valence_band_eV": 3.95, "below_conduction_band_eV": 1.27}], "formation_energy_with_fermi_level_at_valence_band_top_eV": {"+1": -1.69, "0": 2.45, "-1": 6.22}, "formation_energy_with_fermi_level_in_mid_gap_eV": 0.92, "growth_for_these_energies": {"favours_the_defect": "most", "chemical_potentials_from_elements_at_0_K_eV": {"H": -0.71}, "in_equilibrium_with": ["H₂ gas at 1000 K and 1 bar"]}, "capture_of_a_carrier": {"charge_before": -1, "captures": "hole", "zero_phonon_line_eV": 3.77, "relaxation_energy_eV": 2.38, "mean_phonon_energy_meV": null, "huang_rhys_factor": null, "classical_barrier_to_nonradiative_capture_eV": null, "emission_peak_if_radiative_eV": 1.39, "emission_width_at_300_K_eV": 0.93}}, "structure": {"cell": {"a": 7.014, "b": 10.833, "c": 5.054, "beta": 132.17}, "sites": [["Lu", "4e", 0, 0.1282, 0.25], ["Nb", "4e", 0, 0.6097, 0.25], ["O", "8f", 0.1651, 0.2881, 0.6631], ["O", "8f", 0.2499, 0.0324, 0.793]], "relaxed_in": "r²SCAN", "starting_structure": "a calculated one from the Materials Project"}, "ground_state": {"method": "r²SCAN", "program": "our DFT code", "energy_above_hull_meV_per_atom": 0, "magnetic_order": "none"}, "notes_on_the_results": {"notes": ["Aligned by the mean electrostatic potential, HSE06's valence-band top lies 0.73 eV below r²SCAN's, and its conduction-band bottom 0.45 eV above r²SCAN's, whose gap is 4.04 eV with the supercell's settings. Unless it is said below, a deep level stays put while those edges move, so its depth changes by that edge's shift.", "The level (+1/−1) takes more than one electron at once (negative U), and there the charge 0 lies 0.19 eV higher.", "At a charge of +1, it has 1 O at 0.99 Å. At a charge of −1, it has 1 Nb at 1.80 Å, 2 O at 2.09 to 2.13 Å and 1 Lu at 2.15 Å.", "At a charge of −1 the defect can capture a hole from the valence-band top, which frees 3.77 eV. The atoms then rearrange, by 6.3 amu^½ Å in mass-weighted distance, and give 2.38 eV to phonons, so the emission peaks at 1.39 eV. Of that relaxation, 0.34 eV is the correction for the cell's size, mostly for the ions' polarisation beyond it. The motion and its forces are only those within the cell. An atom moves by 1.5 Å or more, so that distance is too long if a like site lies nearer. By the forces that set off that motion, the phonons' mean energy is 48 meV, and so the Huang–Rhys factor is 50. That makes the band 0.79 eV wide at half its height in the cold, and 0.93 eV at 300 K. The two states' parabolas cross 0.20 eV up, which is the classical barrier to capture without light. Any error in HSE06's gap passes into these energies. This capture is at the level (0/−1), 3.77 eV above the valence-band top and 1.46 eV below the conduction-band bottom. That isn't among the levels above, since the state at a charge of 0 misses being stable by 0.19 eV where it comes nearest. In that state, with one unpaired electron and 82% of the atoms' spin on one Nb, it has 1 O at 0.98 Å. One pair of parabolas doesn't describe so long a move, so the phonons' energy, the Huang–Rhys factor and the barrier can't be trusted. The hole is taken from its band's edge, though by this method it first traps itself in this crystal, by 0.30 eV, which would lower the zero-phonon line by as much. In our tests in GaN, this method's emission peaks were 0.15 to 0.9 eV too low.", "H₂ is taken as no richer than at 1000 K and 1 bar, and all else is at 0 K. Steam and hydrogen's other gaseous compounds are counted only as solids at 0 K, so in a crystal that hydrogen reduces easily the true formation energy is higher. With the Fermi level less than 1.69 eV above the valence-band top its energy is below zero, so it would form until it had pushed the Fermi level back."]}, "run_times": {"this_property": ["Our DFT code, r²SCAN single point (12 atoms, 75 k-points): 7 s on 4 vCPUs (AMD EPYC).", "Our DFT code, HSE06 single point with band energies (12 atoms, 45 k-points, bands at 6 k-points): 54 s on 16 vCPUs (AMD EPYC).", "Our DFT code, r²SCAN single point with band energies (12 atoms, 128 k-points, bands at 4 k-points): 8 s on 4 vCPUs (AMD EPYC).", "Our DFT code, r²SCAN DFPT Γ-point phonons, permittivity and Born charges with their ground state (12 atoms, 75 k-points, further k-points of its own for the field's response): 22 s on 16 vCPUs (AMD EPYC).", "pydefect, finite-size charge corrections, 13 runs: 2 to 4 s each on 4 vCPUs, summing to 36 s.", "Its runs, timed or not, include those on the perfect crystal, and any on an element, but not those behind its hull of competing phases."]}}